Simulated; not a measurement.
{"formula": "BaBAsS4", "space_group": "Pnma", "property": "surface energy and band edges", "of": {"face": "(1 0 0)", "termination": "S, with BAs at 0.34 Å, 2 S at 0.53 Å and S at 2.45 Å beneath it as cut"}, "method": {"name": "r²SCAN+rVV10 on a slab, with HSE06 for the band edges that are marked so", "program": "dft", "known_error": "In our tests on ten faces, ionisation energies were on average 0.4 eV off in HSE06 and 0.8 in r²SCAN, and up to 1.1 and 1.7 too low (MgO), and seven faces' affinities 0.3 and 0.4 eV off on average, and up to 0.9 and 1.2; the surface energy is untested."}, "notes": ["The band edges are the crystal's own, and leave out the face's states in the gap.", "The cut isn't flat, but goes round some atoms.", "The cut breaks 8.3 Ba–S (3.18 to 3.37 Å) bonds per nm², for the two new faces together.", "The slab is bare and stoichiometric. A learned potential (PET-OMat) chose its cut and starting positions, from which r²SCAN+rVV10 relaxed it, with its middle held. A reconstruction may have been missed.", "The remaining notes are on the crystal's structure and ground state.", "The gap in r²SCAN+rVV10 is typically 20 to 30% too narrow, by our tests."], "values": {"surface_energy_J_per_m2": 0.33, "ionisation_energy_eV": 6.75, "electron_affinity_eV": 4.1, "ionisation_energy_hse06_eV": 7.16, "electron_affinity_hse06_eV": 3.82, "gap_at_face_eV": 2.1, "filled_surface_states_above_valence_top_eV": 0.55, "tensile_surface_stress_averaged_over_directions_N_per_m": 0.0, "outer_atoms_move_out_from_slab_middle_A": {"S": -0.1}}, "structure": {"cell": {"a": 9.589, "b": 6.13, "c": 11.722}, "sites": [["Ba", "4c", 0.0233, 0.25, 0.1697], ["B", "4c", 0.3095, 0.25, 0.955], ["As", "4c", 0.1967, 0.25, 0.524], ["S", "4c", 0.3416, 0.25, 0.1034], ["S", "4c", 0.4139, 0.25, 0.5872], ["S", "8d", 0.214, 0.5002, 0.3731]], "relaxed_in": "r²SCAN+rVV10", "starting_structure": "a guess, made by putting other elements into another crystal's structure, and relaxing or resizing it with learned potentials", "slab": {"atoms": 84, "thickness_A": 28.8, "surface_cell": {"a": 6.13, "b": 11.72, "gamma": 90.0}}}, "ground_state": {"method": "r²SCAN+rVV10", "program": "dft", "energy_above_hull_meV_per_atom": 0, "magnetic_order": "none"}, "run_times": {"this_property": ["The learned potential PET-OMat, first guess at the structure, which DFT may not use (28 atoms): 16 s on 4 vCPUs (AMD EPYC).", "The learned potential PET-OMat, screening and relaxations of candidate slabs, 3 runs (at most 128 atoms): from 65 s (1 face) to 9.3 min (13 faces) on 16 vCPUs, summing to 12 min.", "r²SCAN+rVV10 relaxation in a fixed cell, 6 runs (6 k-points, cell with vacuum): from 20 s (28 atoms, 5 steps) to 52 s (84 atoms, 7 steps) on 16 vCPUs (AMD EPYC), summing to 3.8 min.", "r²SCAN+rVV10 single point, 10 runs: from 9 s (28 atoms, 36 k-points) to 67 s (84 atoms, 8 k-points, cell with vacuum) on 16 vCPUs, summing to 4.4 min.", "r²SCAN+rVV10 single point, 2 runs (28 atoms): 24 s (4 k-points, cell with vacuum) and 34 s (24 k-points) on 4 vCPUs (AMD EPYC).", "r²SCAN+rVV10 single point with band energies, 3 runs (bands at 14 k-points, cell with vacuum): from 54 s (56 atoms, 12 k-points) to 2.0 min (84 atoms, 8 k-points) on 16 vCPUs (AMD EPYC), summing to 4.6 min.", "r²SCAN+rVV10 single point with band energies, 2 runs (28 atoms, bands at 1 k-point): 20 s (18 k-points) and 23 s (16 k-points) on 4 vCPUs (AMD EPYC).", "HSE06 single point with band energies (28 atoms, 16 k-points, bands at 7 k-points): 31 s on 32 vCPUs (Intel Xeon).", "HSE06 single point, 3 runs (cell with vacuum): from 33 s (28 atoms, 4 k-points) to 86 s (56 atoms, 4 k-points) on 16 vCPUs (AMD EPYC), summing to 2.8 min.", "Together these used 7.7 vCPU-hours.", "These runs were for 3 cuts of its faces together."]}}